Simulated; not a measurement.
{"title": "HBr turning OH into H₂O, on hydroxylated monoclinic HfO₂(-111), with 2.3 terminal OH and 2.3 bridging OH per nm²", "sort": "an anion's removal by an acid", "process": "chemical etching, by neutral molecules or atoms in a vacuum, with no ions, light or solvent", "equation": "*Hf + *OH + HBr(g) → *Hf–Br + H₂O(g)", "notation": "A star marks an atom that is bound to the rest of the solid, a dot a dangling bond, and (g) one molecule or atom in the gas.", "surface": "hydroxylated monoclinic HfO₂(-111), with 2.3 terminal OH and 2.3 bridging OH per nm².", "molecules": ["HBr, hydrogen bromide"], "series": [{"series": "A molecule parts over two of the surface's atoms (the proton's relay: none; the surface: hydroxylated monoclinic HfO₂(-111), with 2.3 terminal OH and 2.3 bridging OH per nm²; the atoms to which its halves are drawn: Hf and OH)", "what_changes": "the etchant", "here": "HBr"}, {"series": "A molecule parts over two of the surface's atoms (the etchant: HBr; the proton's relay: none; the atoms to which its halves are drawn: a cation and OH)", "what_changes": "the surface and its site", "here": "hydroxylated monoclinic HfO₂(-111), with 2.3 terminal OH and 2.3 bridging OH per nm²; Hf and OH"}], "method": {"slab": "The slab was cut from the bulk crystal, with 3 trilayers, of which the lowest is held. Water was split on it, at places that were sought with the learned potential PET-MAD and ranked in r²SCAN+rVV10. Its back has the same ending, which is held too. For this record DFT relaxed all but the 45 held atoms of the slab's 126 (Hf₃₆H₁₂O₇₈), in a periodic cell of 11.87 by 12.09 Å at 114° (1.31 nm²) that is 27.5 Å high.", "dft": "Plane-wave PAW DFT, with a cutoff of 540 eV (around which the plane waves fade out), the Γ point alone, Gaussian smearing of 0.01 eV and a dipole correction. Each gas is one molecule in a box, at the same cutoff. Structures were converged on r²SCAN+rVV10's own forces, to 0.03 eV/Å unless a doubt says otherwise, by our optimiser, in which a learned potential only chooses the next point. Each energy is then a single point with a search for lower electronic states, magnetic ones included. The values in HSE06-D3(BJ), rev-vdW-DF2, RPBE and ωB97M-V are such single points on r²SCAN+rVV10's structures, and not those methods' own minima or saddles. RPBE has no dispersion term, so can put a state that dispersion binds, as it does a large adsorbed molecule, far too high.", "search": "Paths were searched with the potential PET-MAD (PET-MAD-S 1.6, learned from r²SCAN without spin), with D3(BJ) added. From 9 choices of reacting atoms it relaxed 159 poses with the bonds half made, tried to climb from 12 of them to saddles, and drove the bonds from 16 other starts, and found 17 paths, repeats included. The choices were of these sorts: over two bonded atoms; over two atoms that aren't bonded. One of the lowest paths was then tried in DFT. A lower path, or another reaction altogether, may exist. Any barrier between the gas and the path's start wasn't searched for in DFT. Beside those counts, a second search from 30 new starts, with another learned potential, offered DFT two further paths.", "zero_point_terms": "They are harmonic, from the vibrations of 13 atoms at and around the reacting bonds, with all the others held."}, "known_errors": ["This sort of step hasn't been checked against measurements. Where 17 saddles from the same search were set against experiments, mostly for small molecules on silicon and metals, r²SCAN+rVV10's energy from the gas was off by 0.38 eV on average (70% of their mean size), and too low in 16.", "In a random 44 steps with a whole barrier, a harder search from another seed moved that by a mean 0.04 eV (3%), and lowered no highest saddle by over 0.05 eV, but in two it found only a barrier 0.3 or 0.5 eV (5 or 48%) higher. Of eight with a partial or stray path, it lowered one by 1.05 eV (75% of those barriers' mean). Of 11 with no barrier, it gave a saddle in one. ", "Energies are electronic ones, extrapolated to no smearing, with no zero-point, thermal or entropy terms and no spin–orbit coupling. They hold for this slab and coverage, and the slab's size wasn't varied for this case."], "doubts": ["A terminal OH can lean over to bridge two Hf at almost no change of energy, so an adsorbate can move it. On the like face of ZrO₂ every OH is bridging."], "reacting_bonds": {"mechanism_searched": "The molecule's Br goes to Hf. Its H goes to OH, which leaves as H₂O.", "site_and_mechanism": "over two atoms that aren't bonded", "bonds_to_form": ["Hf106–Br127", "O123–H128"], "bonds_to_break": ["Br127–H128"], "bonds_free_to_break_or_stay": ["O123–Hf99"]}, "outcome": "No barrier was found along this path. DFT followed it downhill to the reacted state. It starts 0.24 eV below the reactants apart, with the gas's nearest atom 2.5 Å from one of the surface's. The gas can also stay whole, as the adsorbed complex, and the barrier from that is unknown. The step's largest rise is from the path's end to the products apart.", "values": [{"quantity": "barrier from the path's start to its end", "definition": "No saddle was found, in r²SCAN+rVV10. The other methods didn't test that.", "eV": {"r²SCAN+rVV10": 0.0}}, {"quantity": "largest rise", "definition": "Each method's own largest rise from one state to a later one, between the reactants and the products, among the states that it calculated. In r²SCAN+rVV10 it's from the path's end to the products apart. In r²SCAN+rVV10 its surface after the step lies 0.17 eV above the lowest product found, so a better way to the gas may need up to that much less.", "eV": {"r²SCAN+rVV10": 1.25, "HSE06-D3(BJ)": 1.14, "rev-vdW-DF2": 1.08, "RPBE": 0.48, "ωB97M-V": 1.19}, "agreement": "The slab's 4 methods with dispersion span 0.17 eV, or 14% of r²SCAN+rVV10's value.", "zero_point_term_to_add_eV": {"r²SCAN+rVV10": -0.14}}, {"quantity": "adsorption energy", "definition": "The energy of the adsorbed complex less that of the reactants apart. It's negative where the gas binds, before it reacts. Only places near the reacting sites were searched.", "eV": {"r²SCAN+rVV10": -0.62, "HSE06-D3(BJ)": -0.64, "rev-vdW-DF2": -0.52, "RPBE": 0.04, "ωB97M-V": -0.55}, "agreement": "The slab's 4 methods with dispersion agree on the sign, and span 0.12 eV, or 19% of r²SCAN+rVV10's value. RPBE, without dispersion, has the opposite sign to r²SCAN+rVV10.", "zero_point_term_to_add_eV": {"r²SCAN+rVV10": 0.05}}, {"quantity": "reaction energy", "definition": "The energy of the products apart less that of the reactants apart. It's negative where the step releases energy. The surface after was relaxed from this path's end, and may not be in its lowest form.", "eV": {"r²SCAN+rVV10": -0.5, "HSE06-D3(BJ)": -0.67, "rev-vdW-DF2": -0.42, "RPBE": -0.46, "ωB97M-V": -0.53}, "agreement": "The slab's 4 methods with dispersion agree on the sign, and span 0.25 eV, or 50% of r²SCAN+rVV10's value. RPBE, without dispersion, has the same sign as r²SCAN+rVV10.", "zero_point_term_to_add_eV": {"r²SCAN+rVV10": 0.05}}, {"quantity": "reaction energy to the lowest product found", "definition": "The same equation's energy, to the lowest product found, which a separate search for this surface's adsorbed forms had reached, and DFT relaxed again here. No path to that product was calculated. This case's series take this value. In it Hf91 is bonded to O103, O113, O74, O83, O122, O89 and O87; Hf98 is bonded to O96, O89, O104, O86, O111, O77 and Br127; Hf107 is bonded to O83, O85, O109, O114, O122, O96 and O121; Br127 is bonded to Hf98. The lowest product also has Hf91–O122, Hf107–O121, Hf107–O122 and Hf108–O123 formed, and Hf98–O122 parted, which its energy includes. r²SCAN+rVV10 chose that product, and in RPBE the record's other one is lower.", "eV": {"r²SCAN+rVV10": -0.66, "HSE06-D3(BJ)": -0.73, "rev-vdW-DF2": -0.51, "RPBE": -0.3, "ωB97M-V": -0.82}, "agreement": "The slab's 4 methods with dispersion agree on the sign, and span 0.31 eV, or 47% of r²SCAN+rVV10's value. RPBE, without dispersion, has the same sign as r²SCAN+rVV10."}, {"quantity": "reaction energy before anything leaves", "definition": "The energy of the path's end less that of the reactants apart.", "eV": {"r²SCAN+rVV10": -1.74, "HSE06-D3(BJ)": -1.82, "rev-vdW-DF2": -1.5, "RPBE": -0.94, "ωB97M-V": -1.72}, "agreement": "The slab's 4 methods with dispersion agree on the sign, and span 0.32 eV, or 18% of r²SCAN+rVV10's value. RPBE, without dispersion, has the same sign as r²SCAN+rVV10.", "zero_point_term_to_add_eV": {"r²SCAN+rVV10": 0.19}}, {"quantity": "desorption energy of what leaves", "definition": "The energy of the products apart less that of the path's end. It includes the surface's relaxation afterwards, and no barrier to it was searched for. In r²SCAN+rVV10 its surface after the step lies 0.17 eV above the lowest product found, so a better way to the gas may need up to that much less.", "eV": {"r²SCAN+rVV10": 1.25, "HSE06-D3(BJ)": 1.14, "rev-vdW-DF2": 1.08, "RPBE": 0.48, "ωB97M-V": 1.19}, "agreement": "The slab's 4 methods with dispersion agree on the sign, and span 0.17 eV, or 14% of r²SCAN+rVV10's value. RPBE, without dispersion, has the same sign as r²SCAN+rVV10.", "zero_point_term_to_add_eV": {"r²SCAN+rVV10": -0.14}}], "states": {"about": "All of these are r²SCAN+rVV10's, unless a key names another method. An atom's number is its place in the cell, and a bonded neighbour is any atom within about 1.3 times the sum of the covalent radii, which at a saddle can be a mere contact. Energies count from the surface before the step, with any arriving gas far away. Stiff vibrations are the harmonic ones above 1300 cm⁻¹, of the atoms around the reacting bonds alone. A slab's gap and edges are those of the whole thin slab at its k-points, surface states and underside included, so they aren't the material's own. Where a molecule has no bound empty level, its LUMO is a state of its box. The dipole is the whole cell's, and is positive where its positive end is on top.", "in_order": [{"state": "the surface before the step", "is": "a minimum", "lengths_Å": {"O123–Hf99": 2.03}, "stiff_vibrations_per_cm": [3171, 3840], "bonded_neighbours_Å": {"Hf99": "O123 2.03, O94 2.07, O90 2.12, O103 2.15, O110 2.19, O87 2.19, O76 2.33", "Hf106": "O84 1.99, O94 2.05, O117 2.12, O86 2.13, O111 2.15, O112 2.23", "O123": "H126 0.96, Hf99 2.03"}, "bader_charges_e": {"Hf99": 2.72, "Hf106": 2.72, "O123": -1.25}, "gap_eV": {"r²SCAN+rVV10": 4.86, "HSE06-D3(BJ)": 5.98}, "band_edges_from_the_vacuum_eV": {"r²SCAN+rVV10": {"highest_filled": -7.01, "lowest_empty": -2.15}, "HSE06-D3(BJ)": {"highest_filled": -7.74, "lowest_empty": -1.76}}, "dipole_e_Å": 0.01}, {"state": "the arriving gas", "is": "a molecule of HBr", "lengths_Å": {"Br127–H128": 1.42}, "stiff_vibrations_per_cm": [2637], "bonded_neighbours_Å": {"Br127": "H128 1.42", "H128": "Br127 1.42"}, "bader_charges_e": {"Br127": -0.13, "H128": 0.13}, "homo_lumo_gap_eV": {"r²SCAN+rVV10": 6.8, "HSE06-D3(BJ)": 7.31}}, {"state": "the adsorbed complex", "is": "a minimum off the path, the lowest that was found with the gas whole, which may lie at another site", "energy_eV": -0.62, "lengths_Å": {"Br127–H128": 1.51, "Br127–Hf100": 3.21, "H128–O116": 1.65}, "stiff_vibrations_per_cm": [1673, 3143, 3842], "bonded_neighbours_Å": {"Hf100": "O79 2.00, O103 2.11, O112 2.12, O94 2.13, O109 2.16, O88 2.25, Br127 3.21", "O116": "H119 1.00, Hf107 2.18, Hf91 2.26", "Br127": "H128 1.51, Hf100 3.21", "H128": "Br127 1.51"}, "bader_charges_e": {"Hf100": 2.7, "O116": -1.31, "Br127": -0.35, "H128": 0.32, "sum over the atoms from the gas": -0.03}, "gap_eV": {"r²SCAN+rVV10": 4.73, "HSE06-D3(BJ)": 5.8}, "dipole_e_Å": -0.1, "other_bonds_since_the_reactants": "Hf100–Br127 formed"}, {"state": "the path's start", "is": "no minimum, but the point from which DFT's free relaxation began, as the potential's search placed it", "energy_eV": -0.24, "lengths_Å": {"Hf106–Br127": 4.87, "O123–H128": 2.5, "Br127–H128": 1.43, "O123–Hf99": 2.06}}, {"state": "the path's end", "is": "a minimum", "energy_eV": -1.74, "lengths_Å": {"Hf106–Br127": 2.67, "O123–H128": 1.0, "Br127–H128": 3.45, "O123–Hf99": 2.25}, "stiff_vibrations_per_cm": [1633, 3123, 3764, 3788], "bonded_neighbours_Å": {"Hf99": "O94 2.06, O90 2.11, O103 2.12, O87 2.16, O110 2.16, O76 2.18, O123 2.25", "Hf106": "O94 2.08, O84 2.11, O86 2.13, O111 2.19, O112 2.21, O117 2.25, Br127 2.67", "O123": "H126 0.96, H128 1.00, Hf99 2.25", "Br127": "Hf106 2.67", "H128": "O123 1.00"}, "bader_charges_e": {"Hf99": 2.72, "Hf106": 2.69, "O123": -1.24, "Br127": -0.69, "H128": 0.65}, "gap_eV": {"r²SCAN+rVV10": 4.09, "HSE06-D3(BJ)": 5.0}, "dipole_e_Å": -0.2}, {"state": "the surface after the step", "is": "a minimum", "lengths_Å": {"Hf106–Br127": 2.65}, "stiff_vibrations_per_cm": [3827], "bonded_neighbours_Å": {"Hf99": "O94 2.03, O76 2.09, O110 2.09, O90 2.10, O103 2.13, O87 2.15", "Hf106": "O84 2.11, O94 2.12, O117 2.18, O86 2.18, O111 2.19, O112 2.21, Br127 2.65", "Br127": "Hf106 2.65"}, "bader_charges_e": {"Hf99": 2.69, "Hf106": 2.7, "Br127": -0.69}, "gap_eV": {"r²SCAN+rVV10": 4.0, "HSE06-D3(BJ)": 4.9}, "band_edges_from_the_vacuum_eV": {"r²SCAN+rVV10": {"highest_filled": -6.62, "lowest_empty": -2.63}, "HSE06-D3(BJ)": {"highest_filled": -7.14, "lowest_empty": -2.24}}, "dipole_e_Å": -0.34}, {"state": "the leaving gas", "is": "a molecule of H₂O", "lengths_Å": {"O123–H128": 0.96}, "stiff_vibrations_per_cm": [1642, 3810, 3913], "bonded_neighbours_Å": {"O123": "H128 0.96, H126 0.96", "H128": "O123 0.96"}, "bader_charges_e": {"O123": -1.14, "H128": 0.57}, "homo_lumo_gap_eV": {"r²SCAN+rVV10": 7.22, "HSE06-D3(BJ)": 7.97}}]}, "structures": {"about": "Positions in Å of the reacting groups and the atoms that hold them, with the vacuum along +z. The minima and saddles are r²SCAN+rVV10's. The slab is periodic in its plane, so two bonded atoms may be printed a cell apart.", "the path's start": "O76 1.63 5.63 12.51; O84 -0.28 2.54 13.58; O86 -3.07 3.52 13.93; O87 3.19 7.20 13.93; O90 2.42 3.66 14.09; O94 -0.01 5.07 14.77; Hf99 1.98 5.60 14.82; O103 0.90 7.45 15.01; Hf106 -1.27 3.46 15.05; O110 4.04 5.24 15.43; O111 -2.21 1.56 15.40; O112 -2.35 5.34 15.57; O117 0.42 2.70 16.11; O123 1.69 5.04 16.78; H126 2.51 4.99 17.28; Br127 -0.85 4.77 19.72; H128 0.22 4.99 18.80", "the path's end": "O76 1.63 5.63 12.55; O84 -0.24 2.57 13.64; O86 -3.07 3.54 13.97; O87 3.20 7.21 13.90; O90 2.43 3.65 14.09; O94 0.01 5.06 14.88; Hf99 1.99 5.62 14.70; O103 0.93 7.43 15.04; Hf106 -1.33 3.51 15.20; O110 3.99 5.26 15.44; O111 -2.19 1.50 15.25; O112 -2.36 5.44 15.49; O117 0.54 2.67 16.14; O123 1.76 4.93 16.83; H126 2.62 4.74 17.21; Br127 -1.98 3.39 17.78; H128 1.25 4.07 16.77"}, "run_times": ["search for the step's paths with the learned potential PET-MAD and D3(BJ) (128 atoms): 2,296 s on 16 vCPUs (AMD EPYC).", "starts for a second search with the learned potential PET-MAD and D3(BJ) (128 atoms): 452 s on 8 vCPUs (AMD EPYC).", "searches for saddles and their ends with a learned potential, and not DFT (128 atoms): 32 s on one shared H100.", "single points on a second search's paths with the learned potential PET-MAD and D3(BJ) (128 atoms): 158 s on 4 vCPUs (AMD EPYC).", "r²SCAN+rVV10 relaxation, with the learned potential PET-MAD choosing the steps, 6 runs (125 to 128 atoms): 41 to 153 s each on 16 vCPUs (AMD EPYC, AMD EPYC 9755).", "r²SCAN+rVV10 single point, with a search for lower electronic states, 8 runs (125 to 128 atoms): 89 to 322 s each on 16 vCPUs (AMD EPYC, AMD EPYC 9755).", "r²SCAN+rVV10 relaxation of a molecule in the DFT code, with the learned potential PET-MAD choosing the steps, 2 runs (2 to 3 atoms): 13 to 16 s each on 8 vCPUs (AMD EPYC).", "r²SCAN+rVV10 single point of a molecule in the DFT code, with a search for lower electronic states, 2 runs (2 to 3 atoms): 12 to 16 s each on 8 vCPUs (AMD EPYC).", "r²SCAN+rVV10 search for saddles and their ends in the DFT code, with the learned potential PET-MAD choosing the steps (128 atoms): 220 s on 16 vCPUs (AMD EPYC).", "rev-vdW-DF2 single point, with a search for lower electronic states, 2 runs (125 to 126 atoms): 53 to 136 s each on 16 vCPUs (AMD EPYC, AMD EPYC 9755).", "RPBE single point, with a search for lower electronic states, 2 runs (125 to 126 atoms): 41 to 98 s each on 16 vCPUs (AMD EPYC, AMD EPYC 9755).", "HSE06-D3(BJ) single point, with a search for lower electronic states (125 atoms): 22 s on one H100.", "ωB97M-V single point, with a search for lower electronic states (125 atoms): 57 s on one H100.", "rev-vdW-DF2 single point of a molecule in the DFT code, with a search for lower electronic states, 2 runs (2 to 3 atoms): 11 to 12 s each on 8 vCPUs (AMD EPYC).", "RPBE single point of a molecule in the DFT code, with a search for lower electronic states, 2 runs (2 to 3 atoms): 6 to 8 s each on 8 vCPUs (AMD EPYC).", "HSE06-D3(BJ) single point of a molecule in the DFT code, with a search for lower electronic states, 2 runs (2 to 3 atoms): 12 to 13 s each on 8 vCPUs (AMD EPYC).", "ωB97M-V single point of a molecule in the DFT code, with a search for lower electronic states, 2 runs (2 to 3 atoms): 33 to 34 s each on 8 vCPUs (AMD EPYC).", "HSE06-D3(BJ) single point, with a search for lower electronic states (126 atoms): 23 s on one H200.", "ωB97M-V single point, with a search for lower electronic states (126 atoms): 50 s on one H200.", "rev-vdW-DF2 single points on 3 structures in the DFT code, with a search for lower electronic states (128 atoms): 196 s on 16 vCPUs (AMD EPYC).", "RPBE single points on 3 structures in the DFT code, with a search for lower electronic states (128 atoms): 172 s on 16 vCPUs (AMD EPYC).", "HSE06-D3(BJ) single points on 3 structures in the DFT code, with a search for lower electronic states (128 atoms): 60 s on one H200.", "ωB97M-V single points on 3 structures in the DFT code, with a search for lower electronic states (128 atoms): 145 s on one H200.", "r²SCAN+rVV10 force constants by finite differences in the DFT code, 4 runs (125 to 128 atoms): 535 to 680 s each on 16 vCPUs (AMD EPYC).", "r²SCAN+rVV10 force constants by finite differences in the DFT code, 2 runs (2 to 3 atoms): 20 to 39 s each on 8 vCPUs (AMD EPYC)."]}